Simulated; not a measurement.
{"formula": "C6H12N4OS", "space_group": "P-1", "property": "electric field gradients and quadrupole couplings", "method": {"name": "r²SCAN+rVV10", "program": "dft", "known_error": "In our tests on 74 crystals, 83 quadrupole couplings of various elements lay typically 10% from the measured ones, and within 25% four times in five, though small ones can be far off."}, "notes": ["The gradients are for atoms at rest. Vzz is the tensor's principal value of largest size. A coupling is the size of eQVzz/h, for the isotope's tabulated quadrupole moment Q (Stone, IAEA, INDC(NDS)-0833, 2021). A site's number counts its element's sites in the structure's order.", "Our tests had no ²H, and no ¹⁴N in a molecule. Where water or a CH₃, NH₃ or NH₄ group turns, a measured coupling is an average, and can be far smaller.", "The remaining notes are on the crystal's structure and ground state.", "In a crystal of molecules, the gap in r²SCAN+rVV10 was typically 35 to 45% narrower than by G₀W₀ in our tests."], "caution": "Some of these results are doubtful; see the notes after them.", "structure": {"cell": {"a": 5.437, "b": 8.379, "c": 9.514, "alpha": 79.09, "beta": 88.83, "gamma": 86.23}, "sites": [["C", "2i", 0.0236, 0.405, 0.16], ["C", "2i", 0.0459, 0.0404, 0.8062], ["C", "2i", 0.1059, 0.8271, 0.2857], ["C", "2i", 0.1896, 0.2287, 0.3785], ["C", "2i", 0.3215, 0.7495, 0.2254], ["C", "2i", 0.4915, 0.6285, 0.3178], ["H", "2i", 0.003, 0.311, 0.0962], ["H", "2i", 0.0602, 1.0134, 0.1012], ["H", "2i", 0.1045, 0.9454, 0.7465], ["H", "2i", 0.1318, 0.6436, 0.6297], ["H", "2i", 0.1307, 0.5046, 0.8621], ["H", "2i", 0.195, 0.4635, 0.1286], ["H", "2i", 0.2117, 0.0854, 0.8447], ["H", "2i", 0.2687, 0.0834, 0.5724], ["H", "2i", 0.3176, 0.3457, 0.7101], ["H", "2i", 0.4673, 0.5053, 0.2994], ["H", "2i", 0.4578, 0.6317, 0.4301], ["H", "2i", 0.4472, 0.2505, 0.0643], ["O", "2i", 0.4486, 0.2925, 0.9602], ["N", "2i", 0.0212, 0.3374, 0.3115], ["N", "2i", 0.0596, 0.7707, 0.4192], ["N", "2i", 0.1423, 0.1677, 0.5189], ["N", "2i", 0.3489, 0.7905, 0.0883], ["S", "2i", 0.4517, 0.165, 0.3014]], "relaxed_in": "r²SCAN+rVV10", "starting_structure": "a measured one from the Crystallography Open Database"}, "values": {"sites": {"C1": {"Vzz_1e21_V_per_m2": 3.48, "asymmetry": 0.11}, "C2": {"Vzz_1e21_V_per_m2": 0.98, "asymmetry": 0.85}, "C3": {"Vzz_1e21_V_per_m2": 2.5, "asymmetry": 0.37}, "C4": {"Vzz_1e21_V_per_m2": 2.23, "asymmetry": 0.68}, "C5": {"Vzz_1e21_V_per_m2": 2.22, "asymmetry": 0.16}, "C6": {"Vzz_1e21_V_per_m2": 0.95, "asymmetry": 0.69}, "H1": {"Vzz_1e21_V_per_m2": 2.67, "asymmetry": 0.08, "isotope": "2H", "quadrupole_coupling_size_MHz": 0.185, "highest_NQR_line_MHz": 0.142}, "H2": {"Vzz_1e21_V_per_m2": 2.85, "asymmetry": 0.02, "isotope": "2H", "quadrupole_coupling_size_MHz": 0.197, "highest_NQR_line_MHz": 0.149}, "H3": {"Vzz_1e21_V_per_m2": 2.79, "asymmetry": 0.03, "isotope": "2H", "quadrupole_coupling_size_MHz": 0.193, "highest_NQR_line_MHz": 0.146}, "H4": {"Vzz_1e21_V_per_m2": 3.46, "asymmetry": 0.18, "isotope": "2H", "quadrupole_coupling_size_MHz": 0.239, "highest_NQR_line_MHz": 0.19}, "H5": {"Vzz_1e21_V_per_m2": 2.7, "asymmetry": 0.1, "isotope": "2H", "quadrupole_coupling_size_MHz": 0.187, "highest_NQR_line_MHz": 0.145}, "H6": {"Vzz_1e21_V_per_m2": 2.72, "asymmetry": 0.08, "isotope": "2H", "quadrupole_coupling_size_MHz": 0.188, "highest_NQR_line_MHz": 0.144}, "H7": {"Vzz_1e21_V_per_m2": 2.73, "asymmetry": 0.02, "isotope": "2H", "quadrupole_coupling_size_MHz": 0.189, "highest_NQR_line_MHz": 0.143}, "H8": {"Vzz_1e21_V_per_m2": 3.17, "asymmetry": 0.21, "isotope": "2H", "quadrupole_coupling_size_MHz": 0.219, "highest_NQR_line_MHz": 0.176}, "H9": {"Vzz_1e21_V_per_m2": 2.81, "asymmetry": 0.03, "isotope": "2H", "quadrupole_coupling_size_MHz": 0.194, "highest_NQR_line_MHz": 0.147}, "H10": {"Vzz_1e21_V_per_m2": 2.7, "asymmetry": 0.04, "isotope": "2H", "quadrupole_coupling_size_MHz": 0.187, "highest_NQR_line_MHz": 0.142}, "H11": {"Vzz_1e21_V_per_m2": 2.85, "asymmetry": 0.02, "isotope": "2H", "quadrupole_coupling_size_MHz": 0.197, "highest_NQR_line_MHz": 0.149}, "H12": {"Vzz_1e21_V_per_m2": 3.24, "asymmetry": 0.19, "isotope": "2H", "quadrupole_coupling_size_MHz": 0.224, "highest_NQR_line_MHz": 0.179}, "O": {"Vzz_1e21_V_per_m2": 18.8, "asymmetry": 0.66, "isotope": "17O", "quadrupole_coupling_size_MHz": 11.7, "highest_NQR_line_MHz": 3.27}, "N1": {"Vzz_1e21_V_per_m2": -7.65, "asymmetry": 0.31, "Vzz_axis": "at 86° to the line to its nearest atom, an H", "isotope": "14N", "quadrupole_coupling_size_MHz": 3.78, "highest_NQR_line_MHz": 3.13}, "N2": {"Vzz_1e21_V_per_m2": -10.2, "asymmetry": 0.52, "Vzz_axis": "at 43° to its shortest bond (to C)", "isotope": "14N", "quadrupole_coupling_size_MHz": 5.06, "highest_NQR_line_MHz": 4.46}, "N3": {"Vzz_1e21_V_per_m2": -9.37, "asymmetry": 0.49, "Vzz_axis": "at 88° to the line to its nearest atom, an H", "isotope": "14N", "quadrupole_coupling_size_MHz": 4.63, "highest_NQR_line_MHz": 4.04}, "N4": {"Vzz_1e21_V_per_m2": -11.5, "asymmetry": 0.61, "Vzz_axis": "at 34° to its shortest bond (to C)", "isotope": "14N", "quadrupole_coupling_size_MHz": 5.67, "highest_NQR_line_MHz": 5.12}, "S": {"Vzz_1e21_V_per_m2": 20.9, "asymmetry": 0.48, "isotope": "33S", "quadrupole_coupling_size_MHz": 35.2, "highest_NQR_line_MHz": 18.2}}}, "ground_state": {"method": "r²SCAN+rVV10", "program": "dft", "energy_above_hull_meV_per_atom": 252, "magnetic_order": "none"}, "notes_on_the_results": {"notes": ["By Löwdin's projections, N2's p orbital along the axis of Vzz holds 1.57 electrons, and the two across it 1.11 each on average; N3's p orbital along the axis of Vzz holds 1.59 electrons, and the two across it 1.17 each on average; N4's p orbital along the axis of Vzz holds 1.54 electrons, and the two across it 1.04 each on average. These counts move charge from anions to cations, so they compare only between sites with like neighbours, and to about 0.03 electron. In our tests such counts followed large changes of a gradient, but not always those of about 10%.", "Where the asymmetry is near 1, Vzz's sign and axis say little."]}, "run_times": {"this_property": ["r²SCAN+rVV10 single point with electric field gradients (48 atoms, 96 k-points): 24 s on 16 vCPUs (Intel Xeon).", "r²SCAN+rVV10 single point (48 atoms, 96 k-points): 23 s on 16 vCPUs (AMD EPYC).", "Together these used 13 vCPU-minutes."]}}